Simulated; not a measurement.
{"material": "amorphous Si₀.₉Mg₀.₁O₁.₉ on monolayer WS₂", "family": "amorphous insulators on monolayer channels", "design": {"channel": "WS2", "host": "Si", "guest": "Mg", "share": 0.1, "nitrogen": 0}, "what": "one cell of amorphous Si₀.₉Mg₀.₁O₁.₉", "formula": "Mg4O76Si36", "method": "Quenched from the melt with the learned potential PET-MAD, which also gave the vibrations, and relaxed with its cell in r²SCAN (our DFT code). The gap with vibrations is from one snapshot, so its difference from the gap at rest is noisy. A gap is at Γ. It passes over one filled level for every 20 anions, and up to as many empty ones that are spread over fewer than ten atoms. The optical permittivity is from r²SCAN in VASP.", "check_against_measurements": {"summary": "This method failed its check, against 20 barriers for holes by photoemission on MoS₂ and WS₂ of one or more layers. A change of insulator was 1.31 eV off (root mean square), where 0.5 was allowed and predicting no change gives 1.28. The values were 1.0 eV off, and the worst, one each of TiO₂ and ZnO, 2.5 eV. Three changes of channel on silica were 0.95 eV off, against 0.57. Six conduction edges by internal photoemission were from 0.4 eV too low to 1.4 eV too high. These figures are from before hydrogen was tethered to the anions in the melt. The channel's gap, which the barrier for electrons subtracts, is unchecked, as are the density, the permittivity and the bonds.", "properties": {}}, "caveats": ["By our own rule, a cell is partly crystallised if its cations' strongest Bragg peak is over half a perfect crystal's. Glassy ones have 0.15 to 0.4 of it, and some lie between.", "The hybrid's gaps of these glasses can miss those of real films by about 2 eV either way. Silica's is 9.9 eV against a measured 8.9 (Afanas'ev and Stesmans, 2000)."], "quench_ps": 13.8, "partly_crystallised": false, "density_g_cm3": 2.407, "optical_permittivity_zz": 2.243, "gap_ev": {"r2scan": 5.136, "hse06": 6.252, "dielectric_dependent_pbe0": 9.028, "dielectric_dependent_pbe0_with_vibrations": 8.587}, "cations": {"Mg": {"anions_around": 4.5, "median_bond_angstrom": 2.049}, "Si": {"anions_around": 4.0, "median_bond_angstrom": 1.623}}, "largest_force_left_ev_angstrom": 0.046, "structure_from_learned_potential": {"lattice_angstrom": [[11.731, 0.0, 0.0], [0.0, 11.731, 0.0], [0.0, 0.0, 11.731]], "sites_fractional": [["Si", 0.4992, 0.472, 0.4352], ["O", 0.5437, 0.3484, 0.9679], ["O", 0.8463, 0.7223, 0.208], ["O", 0.5012, 0.4649, 0.5743], ["O", 0.345, 0.6049, 0.6603], ["O", 0.9965, 0.9375, 0.1889], ["Si", 0.7889, 0.7867, 0.319], ["Mg", 0.577, 0.7631, 0.1916], ["O", 0.1841, 0.3829, 0.5904], ["Si", 0.704, 0.0345, 0.304], ["O", 0.2445, 0.6711, 0.0521], ["O", 0.0418, 0.329, 0.3396], ["Si", 0.4262, 0.4089, 0.9285], ["Si", 0.3814, 0.9891, 0.9692], ["O", 0.4167, 0.1712, 0.2491], ["O", 0.7038, 0.2095, 0.043], ["O", 0.3898, 0.5085, 0.0151], ["Si", 0.103, 0.8621, 0.2233], ["O", 0.7441, 0.0458, 0.6804], ["O", 0.5861, 0.0271, 0.2357], ["Si", 0.3113, 0.6052, 0.3479], ["Si", 0.1708, 0.2638, 0.6559], ["O", 0.8361, 0.4052, 0.3989], ["O", 0.0703, 0.7298, 0.246], ["Si", 0.6569, 0.2805, 0.9331], ["Si", 0.2178, 0.8006, 0.0079], ["O", 0.9655, 0.5301, 0.2602], ["O", 0.8005, 0.9325, 0.3129], ["O", 0.0436, 0.2023, 0.642], ["O", 0.0561, 0.1171, 0.4333], ["O", 0.3926, 0.9502, 0.3224], ["O", 0.965, 0.3134, 0.8738], ["O", 0.1225, 0.2018, 0.9878], ["O", 0.0757, 0.1421, 0.2246], ["Si", 0.1049, 0.1019, 0.5654], ["Si", 0.4624, 0.5389, 0.6874], ["O", 0.1675, 0.918, 0.3318], ["O", 0.2445, 0.2331, 0.3655], ["O", 0.2099, 0.2602, 0.7857], ["Si", 0.1125, 0.2109, 0.3347], ["Si", 0.3568, 0.6035, 0.1089], ["O", 0.6519, 0.2682, 0.396], ["Si", 0.2911, 0.8725, 0.3762], ["O", 0.1063, 0.9761, 0.6169], ["O", 0.3164, 0.8685, 0.9424], ["O", 0.0143, 0.495, 0.4813], ["Si", 0.6116, 0.897, 0.9527], ["Mg", 0.0505, 0.0629, 0.0782], ["O", 0.8881, 0.9085, 0.7825], ["O", 0.7951, 0.1296, 0.2407], ["Mg", 0.9483, 0.0442, 0.3007], ["Si", 0.8598, 0.9408, 0.916], ["Si", 0.2422, 0.2155, 0.9117], ["Si", 0.8768, 0.6078, 0.749], ["O", 0.9202, 0.2566, 0.0912], ["Si", 0.6472, 0.7221, 0.7662], ["O", 0.6691, 0.0623, 0.4353], ["O", 0.2221, 0.5457, 0.4338], ["Si", 0.9772, 0.7292, 0.9534], ["Si", 0.9285, 0.7717, 0.5382], ["Si", 0.7952, 0.919, 0.6812], ["O", 0.2993, 0.5462, 0.223], ["Si", 0.2252, 0.6435, 0.7209], ["O", 0.302, 0.0913, 0.9181], ["O", 0.7435, 0.3488, 0.2106], ["O", 0.215, 0.5963, 0.8447], ["O", 0.4378, 0.5885, 0.3989], ["O", 0.7524, 0.3732, 0.8933], ["O", 0.5058, 0.9824, 0.9148], ["O", 0.2792, 0.8769, 0.5135], ["O", 0.4246, 0.3674, 0.3802], ["O", 0.8742, 0.739, 0.4169], ["O", 0.0983, 0.7949, 0.9397], ["O", 0.9927, 0.6387, 0.0604], ["O", 0.3959, 0.0078, 0.1055], ["O", 0.6183, 0.2061, 0.6088], ["Si", 0.9649, 0.4407, 0.3661], ["O", 0.445, 0.4544, 0.7979], ["O", 0.7545, 0.6418, 0.8003], ["Si", 0.7051, 0.173, 0.7104], ["Si", 0.8556, 0.3547, 0.8015], ["O", 0.3286, 0.3132, 0.9518], ["O", 0.9379, 0.0359, 0.9674], ["O", 0.9694, 0.6444, 0.8454], ["O", 0.8704, 0.8947, 0.5672], ["O", 0.8846, 0.4711, 0.7334], ["O", 0.6937, 0.8242, 0.6837], ["O", 0.6239, 0.478, 0.3729], ["O", 0.1929, 0.8795, 0.1189], ["O", 0.0824, 0.4149, 0.0391], ["O", 0.8756, 0.8147, 0.9776], ["O", 0.8973, 0.6757, 0.6315], ["O", 0.4534, 0.6875, 0.1383], ["O", 0.7244, 0.9673, 0.9129], ["Si", 0.1662, 0.8529, 0.5917], ["Si", 0.7139, 0.378, 0.3435], ["O", 0.2995, 0.742, 0.3358], ["O", 0.4594, 0.1661, 0.4608], ["O", 0.2317, 0.1608, 0.5812], ["O", 0.6583, 0.764, 0.3288], ["Si", 0.0195, 0.3044, 0.0008], ["O", 0.6196, 0.8675, 0.0821], ["Si", 0.5966, 0.1739, 0.4787], ["Si", 0.3834, 0.2367, 0.3668], ["Si", 0.1399, 0.5031, 0.5355], ["Mg", 0.1388, 0.5494, 0.9769], ["O", 0.8134, 0.2588, 0.7118], ["O", 0.6367, 0.1918, 0.8291], ["O", 0.5934, 0.7808, 0.8768], ["O", 0.5574, 0.6366, 0.7072], ["Si", 0.7926, 0.2378, 0.1434], ["O", 0.0653, 0.7854, 0.5239], ["O", 0.127, 0.5895, 0.6389], ["Si", 0.4473, 0.0379, 0.2279], ["Si", 0.9652, 0.6529, 0.1982], ["O", 0.207, 0.7824, 0.7021]]}, "structure_after_r2scan": {"lattice_angstrom": [[11.592, -0.064, 0.294], [-0.064, 11.786, 0.313], [0.294, 0.313, 11.753]], "sites_fractional": [["Si", 0.5006, 0.4705, 0.4351], ["O", 0.5348, 0.3498, 0.9739], ["O", 0.8497, 0.7186, 0.2187], ["O", 0.5053, 0.4713, 0.5741], ["O", 0.3452, 0.606, 0.6541], ["O", 0.9979, 0.9441, 0.195], ["Si", 0.7839, 0.7845, 0.3232], ["Mg", 0.5671, 0.7426, 0.1971], ["O", 0.1823, 0.3839, 0.5798], ["Si", 0.7005, 0.0309, 0.3032], ["O", 0.2737, 0.6781, 0.0513], ["O", 0.0532, 0.3322, 0.3494], ["Si", 0.4189, 0.4063, 0.9273], ["Si", 0.3863, 0.0022, 0.9624], ["O", 0.4411, 0.1827, 0.2475], ["O", 0.6922, 0.2125, 0.0539], ["O", 0.3578, 0.4912, 0.0173], ["Si", 0.1042, 0.8654, 0.2219], ["O", 0.7569, 0.0553, 0.6974], ["O", 0.5952, 0.028, 0.2216], ["Si", 0.3142, 0.6123, 0.3457], ["Si", 0.1675, 0.2627, 0.6464], ["O", 0.8379, 0.3921, 0.4035], ["O", 0.0712, 0.7329, 0.2527], ["Si", 0.6498, 0.2814, 0.9398], ["Si", 0.2301, 0.8026, 0.0065], ["O", 0.9716, 0.5291, 0.2687], ["O", 0.7954, 0.9291, 0.3131], ["O", 0.0408, 0.1959, 0.6407], ["O", 0.0587, 0.1139, 0.4344], ["O", 0.395, 0.9621, 0.3097], ["O", 0.9602, 0.3114, 0.8585], ["O", 0.1148, 0.2011, 0.9759], ["O", 0.0686, 0.1518, 0.2252], ["Si", 0.1063, 0.0999, 0.5646], ["Si", 0.4649, 0.5461, 0.6838], ["O", 0.1711, 0.9174, 0.3252], ["O", 0.2509, 0.2257, 0.3506], ["O", 0.2088, 0.262, 0.7728], ["Si", 0.115, 0.2118, 0.3317], ["Si", 0.3699, 0.5905, 0.1086], ["O", 0.6527, 0.2614, 0.4027], ["Si", 0.2966, 0.8757, 0.3647], ["O", 0.1132, 0.9732, 0.6171], ["O", 0.3292, 0.8786, 0.9415], ["O", 0.0079, 0.4933, 0.4888], ["Si", 0.5941, 0.8901, 0.9567], ["Mg", 0.0302, 0.0767, 0.0801], ["O", 0.8866, 0.9027, 0.7902], ["O", 0.7961, 0.1296, 0.2438], ["Mg", 0.9492, 0.0435, 0.3117], ["Si", 0.8612, 0.9303, 0.9253], ["Si", 0.2374, 0.2129, 0.8978], ["Si", 0.8736, 0.6173, 0.7601], ["O", 0.9156, 0.2469, 0.0787], ["Si", 0.6416, 0.7274, 0.7706], ["O", 0.6564, 0.0519, 0.434], ["O", 0.216, 0.5672, 0.4379], ["Si", 0.9915, 0.7228, 0.9577], ["Si", 0.9252, 0.7833, 0.5407], ["Si", 0.7996, 0.9267, 0.6891], ["O", 0.2955, 0.5511, 0.2273], ["Si", 0.2227, 0.6394, 0.7193], ["O", 0.2997, 0.0921, 0.9022], ["O", 0.7508, 0.3483, 0.2121], ["O", 0.218, 0.5949, 0.8461], ["O", 0.4397, 0.5857, 0.3924], ["O", 0.7486, 0.3741, 0.8961], ["O", 0.5132, 0.9932, 0.9039], ["O", 0.2831, 0.8723, 0.502], ["O", 0.4249, 0.3651, 0.3895], ["O", 0.8632, 0.748, 0.4287], ["O", 0.1155, 0.7875, 0.9361], ["O", 0.0079, 0.6361, 0.0702], ["O", 0.3976, 0.0401, 0.0933], ["O", 0.6101, 0.1876, 0.6144], ["Si", 0.9684, 0.4368, 0.3753], ["O", 0.4475, 0.462, 0.7997], ["O", 0.7476, 0.6492, 0.812], ["Si", 0.7007, 0.1775, 0.7151], ["Si", 0.849, 0.3612, 0.7959], ["O", 0.3228, 0.3068, 0.9392], ["O", 0.9328, 0.032, 0.9668], ["O", 0.9671, 0.6464, 0.8523], ["O", 0.8759, 0.9089, 0.5705], ["O", 0.8792, 0.4839, 0.7355], ["O", 0.693, 0.8356, 0.6902], ["O", 0.6285, 0.473, 0.37], ["O", 0.1955, 0.877, 0.1141], ["O", 0.0732, 0.413, 0.0223], ["O", 0.8915, 0.8082, 0.9901], ["O", 0.8963, 0.6902, 0.6419], ["O", 0.4959, 0.6231, 0.1297], ["O", 0.7229, 0.9437, 0.9383], ["Si", 0.167, 0.8512, 0.585], ["Si", 0.7177, 0.3719, 0.3454], ["O", 0.3198, 0.7497, 0.32], ["O", 0.4531, 0.1592, 0.4643], ["O", 0.2323, 0.1645, 0.5723], ["O", 0.6514, 0.7588, 0.3274], ["Si", 0.0137, 0.3042, 0.9836], ["O", 0.5567, 0.8593, 0.0849], ["Si", 0.5904, 0.1627, 0.4839], ["Si", 0.3895, 0.235, 0.3651], ["Si", 0.1335, 0.5075, 0.5387], ["Mg", 0.1722, 0.537, 0.991], ["O", 0.8005, 0.2764, 0.7039], ["O", 0.633, 0.1961, 0.8374], ["O", 0.5773, 0.7792, 0.8796], ["O", 0.5588, 0.6451, 0.7031], ["Si", 0.7885, 0.2371, 0.144], ["O", 0.0642, 0.7923, 0.5177], ["O", 0.1221, 0.5821, 0.6473], ["Si", 0.4567, 0.0507, 0.2135], ["Si", 0.9712, 0.6531, 0.2052], ["O", 0.2025, 0.7765, 0.6952]]}, "run_times": ["r²SCAN and HSE06 on the channel in our DFT code, 2 runs (3 to 12 atoms): 22 to 28 s each on 16 vCPUs (AMD EPYC, Intel Xeon).", "melt, quench and vibrations of the glass with PET-MAD, 6 runs (116 atoms): 1,085 to 1,237 s each on 4 vCPUs (Intel Xeon).", "r²SCAN relaxation of the glass in our DFT code, 6 runs (116 atoms): 180 to 485 s each on 16 vCPUs (AMD EPYC, Intel Xeon).", "levels of the glass in our DFT code, once with HSE06 and twice with dielectric-dependent PBE0, 6 runs (116 atoms): 208 to 313 s each on 16 vCPUs (AMD EPYC).", "melt and quench of the film with PET-MAD, 16 runs (140 atoms): 2,086 to 3,187 s each on 4 vCPUs (AMD EPYC).", "relaxation of the sheet on the film with PET-MAD and D3, 16 runs (176 atoms): 417 to 777 s each on 4 vCPUs (AMD EPYC).", "r²SCAN+rVV10 relaxation of the stack in our DFT code, 16 runs (176 atoms): 68 to 147 s each on 16 vCPUs (AMD EPYC, Intel Xeon)."]}